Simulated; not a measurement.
{"formula": "Mg6MnGa2", "space_group": "Cm", "property": "magnetic moments under pressure", "method": {"name": "r²SCAN, from cells of slightly less and more volume with the shape and atoms relaxed, at 0 K", "program": "dft", "known_error": "In our tests of r²SCAN on three strongly magnetic metals, the net moment's fall with pressure was within 12% of the measured one in two of them, but three times too small in YFe₂, and in 29 crystals whose d ln m/d ln V was 1 or more, another meta-GGA found no magnetic order in half, and typically differed by a factor of two in the rest."}, "notes": ["The remaining notes are on the crystal's structure and ground state.", "The crystal's structure is within 0.1 Å of space group Imm2.", "r²SCAN can give a metal moments that are too large, or that the real one lacks, and can choose the wrong order."], "structure": {"cell": {"a": 10.22, "b": 13.947, "c": 6.245, "beta": 127.42}, "sites": [["Mg", "2a", 0, 0, 0], ["Mg", "2a", 0.0007, 0, 0.4993], ["Mg", "2a", 0.3293, 0, 0.5794], ["Mg", "2a", 0.3516, 0, 0.1008], ["Mg", "4b", 0.2742, 0.3599, 0.523], ["Mg", "4b", 0.2844, 0.3477, 0.0324], ["Mg", "4b", 0.4478, 0.1842, 0.4499], ["Mg", "4b", 0.4491, 0.1841, 0.9446], ["Mn", "2a", 0.6315, 0, 0.6599], ["Mn", "2a", 0.633, 0, 0.1017], ["Ga", "4b", 0.1317, 0.1642, 0.8804], ["Ga", "4b", 0.1338, 0.1694, 0.3841]], "relaxed_in": "r²SCAN", "starting_structure": "a calculated one from the Alexandria database"}, "values": {"log_moment_slope_with_log_volume": 0.55, "hydrostatic_bulk_modulus_GPa": 47.3}, "ground_state": {"method": "r²SCAN", "program": "dft", "energy_above_hull_meV_per_atom": 85, "magnetic_order": "antiferromagnetic"}, "notes_on_the_results": {"notes": ["With 2% less and more volume (steps of 0.02 in ln V), and the shape and atoms relaxed, in the same magnetic order, the pressure changes by +0.98 and −0.91 GPa, which is a bulk modulus of 47.3 GPa. Each 1% of volume changes a by 0.34%, b by 0.28% and c by 0.43%, and the angles too.", "The integral of the spin density's size, which is 0.54 μB per atom, changes by −1.13% when squeezed and by +1.07% when stretched, so d ln m/d ln V is 0.55.", "The remaining notes are on the crystal's structure and ground state.", "The crystal's relaxation began in space group P-62m with 9 atoms in the primitive cell, and didn't keep that symmetry."]}, "run_times": {"this_property": ["r²SCAN relaxation in a fixed cell, 7 runs (36 atoms, 128 k-points, spin-polarised): from 3.6 min to 7.9 min (both of those: 3 steps) on 16 vCPUs (Intel Xeon), summing to 37 min."]}}